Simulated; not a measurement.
{"step": "Al(CH3CH(CH2)CH3)2(EtCp)* → Al(CH3CH(CH2)CH3)(EtCp)* + CH3CH(CH2)CH3*", "abbreviations": {"CH3CH(CH2)CH3": "isobutyl, C4H9", "EtCp": "ethylcyclopentadienyl, C7H9"}, "face": "Ni₂Al₃(10-11)", "about": "Part of a network of reactions for the thermal atomic layer deposition of Ni2Al3 on itself. The slab was cut from the crystal at rev-vdW-DF2's lattice (a = 4.023, c = 4.895 Å), and is 8.5 Å thick, with its lowest 56% of atoms held and Al outermost. In rev-vdW-DF2 it had the lowest surface energy of 27 endings of 9 low-index faces that aren't polar, each in its smallest cell, at chemical potentials midway between those of the film's equilibria with its two neighbouring solids. In rev-vdW-DF2's tests of this slab with Cl, CO and an adatom, a finer k-mesh than the energies' moved an energy of adsorption by up to 0.01 eV (0.9%), a wider cell (where the site was the same) by 0.01 eV (0.9%), and more held layers by 0.04 eV (2.9%), where the percentages are of those energies' mean size.", "method": "Plane-wave PAW DFT in our DFT code. rev-vdW-DF2 made the structures and vibrations, from starts that learned potentials proposed, and r²SCAN+rVV10, optB88-vdW and RPBE are single points on those structures. optB88-vdW is close kin to rev-vdW-DF2, so their agreement shows little, and RPBE has no dispersion, so it binds large fragments too weakly. A star marks what is adsorbed. Each fragment is alone in its cell on a clean face, where a film that grows is crowded and rough. Energies are electronic, with no zero-point energy unless they say so. The slab is Al96Ni48, with its lowest 80 atoms held, in a cell of 1.93 nm² by 27.5 Å, with a dipole correction. Its k-mesh is 2×2 shifted for structures and 3×3 for energies, which are extrapolated from a Gaussian smearing of 0.2 eV. Each energy had a search for lower electronic states. rev-vdW-DF2's also tested for a magnet, and the other methods have spin only where it found one. Wavenumbers are with the slab held still, so by the reduced mass the stretch of a bond to one of its atoms is too low, by up to about half where that atom is much the lighter. Reactants and products are each at their lowest found, and apart, from runs that aren't among those timed here. Free molecules and solids were relaxed in rev-vdW-DF2 too, in cells and meshes of their own, and each method has one cutoff for them and the slab. Atoms count as bonded within 1.22 times the sum of their covalent radii plus 0.1 Å, and hollows of different stacking aren't told apart.", "search": "The learned potential PET-MAD began 18 scans and 40 guesses with the bonds half made, and refined the lowest, which it also tried at 24 other places. Another learned potential climbed from 32 copies of the lowest tops. DFT tried 4 of the lowest paths, and a lower one may exist. Moves between sites and conformers are taken to be faster than the step. One calculator jumped between all these structures, which is the likely cause of any warning on its trajectory's energy.", "known_errors": ["Against 15 barriers of small molecules on Ru, Rh, Ir and NiAl, derived from measurements (three are those of functionals that match molecular beams, one of them RPBE), the mean absolute error was 0.41 eV (46% of the mean size) in rev-vdW-DF2, 0.50 (55%) in r²SCAN+rVV10, 0.35 (39%) in optB88-vdW and 0.16 (18%) in RPBE. On average rev-vdW-DF2 put the 7 from the gas 0.56 eV (77%) too low, the 5 splittings on the surface 0.29 eV (31%) too low and the 3 recombinations 0.28 eV (22%) too high. In rev-vdW-DF2, 29 differences between them of over 0.2 eV (0.87 on average) were 58% off, and 86% had the right sign. So rev-vdW-DF2 missed our pass mark (0.2 eV and 25%, with differences under 50% off and 85% right in sign). RPBE met it. Trends between faces are barely tested. No measured case had a halogen, a precursor or a large ligand, or was on Mo or a silicide.", "In all 26 whole reactions that were checked against tabulated enthalpies (of metal halides, carbonyls and RuO₄), all four methods put the way from the gaseous precursor to the film too far uphill, by a mean 1.6 to 1.9 eV a molecule (47% to 57% of the mean size). Their spread doesn't show this error, and how it's shared among the steps is unknown.", "A random 162 steps were searched again on PET-MAD alone, about three times as hard and from another seed. In rev-vdW-DF2 its top was over 0.1 eV lower (about 14% of a typical barrier) in 24, and that much higher in 11. Only 10 of the lower ones were converged saddles that lead to the products, and those were at most 0.5 eV lower.", "As a test of the program alone, VASP made r²SCAN+rVV10 single points on the same structures for 1099 steps of smaller fragments without spin. Its barriers differed from our DFT code's by a mean 0.004 eV (0.6% of their mean size), and by at most 0.03."], "outcome": "The top is a saddle that was converged on DFT's forces, with a negative curvature along its mode. DFT relaxations from its two sides gave the structures before and after it. Those could stop at 0.05 eV/Å, so either may be a shelf and no true minimum.", "top_above_the_reactants_eV": {"r²SCAN+rVV10": 0.59, "optB88-vdW": 0.67, "RPBE": 0.62}, "top_above_the_free_molecule_eV": {"rev-vdW-DF2": -1.57, "r²SCAN+rVV10": -1.65, "optB88-vdW": -1.62, "RPBE": 0.43, "range": "2.08 eV, 158% of their mean size (0.08 eV without RPBE)", "signs": "differ, but only by RPBE's"}, "reaction_energy_eV": {"rev-vdW-DF2": -0.45, "r²SCAN+rVV10": -0.35, "optB88-vdW": -0.45, "RPBE": -0.57, "range": "0.22 eV, 48% of their mean size (0.10 eV without RPBE)", "signs": "agree"}, "rates": {"about": "By transition-state theory, at kT/h over the highest in free energy of the top and the two sides, with no tunnelling, diffusion or count of equivalent paths. Where two fragments meet, a constant is per site, and is to be multiplied by both coverages. The adsorbate's atoms vibrate harmonically on a rigid slab, with imaginary modes and those under 50 cm⁻¹ raised to that, which understates the entropy of what is loosely bound.", "°C": [200, 300, 400], "forward": {"rev-vdW-DF2_zero_point_change_to_the_top_eV": 0.0, "rev-vdW-DF2_prefactor_over_the_top_at_300_°C_per_s": "1.7e+12", "log10_rate_constant_per_s": {"rev-vdW-DF2": [5.9, 7.0, 7.8], "r²SCAN+rVV10": [5.9, 7.0, 7.8], "optB88-vdW": [5.0, 6.3, 7.2], "RPBE": [5.5, 6.7, 7.6], "range": [0.9, 0.7, 0.6], "range_without_RPBE": [0.9, 0.7, 0.6]}}, "backward": {"rev-vdW-DF2_zero_point_change_to_the_top_eV": 0.06, "rev-vdW-DF2_prefactor_over_the_top_at_300_°C_per_s": "5.0e+11", "log10_rate_constant_per_s": {"rev-vdW-DF2": [0.0, 2.1, 3.5], "r²SCAN+rVV10": [1.0, 2.9, 4.2], "optB88-vdW": [-0.9, 1.3, 2.8], "RPBE": [-1.7, 0.7, 2.3], "range": [2.7, 2.2, 1.9], "range_without_RPBE": [1.9, 1.6, 1.4]}}, "from_the_gas": {"about": "Of an ideal gas that is trapped at every collision, and then either leaves or takes this step, on 15 sites a nm².", "collisions_per_site_and_s_at_10_Pa": [5300.0, 4800.0, 4400.0], "log10_chance_per_collision": {"rev-vdW-DF2": [0.0, 0.0, 0.0], "r²SCAN+rVV10": [0.0, 0.0, 0.0], "optB88-vdW": [0.0, 0.0, 0.0], "RPBE": [-12.3, -11.5, -10.9], "range": [12.3, 11.5, 10.9], "range_without_RPBE": [0.0, 0.0, 0.0]}}}, "in_rev-vdW-DF2": {"apart": {"Al(CH3CH(CH2)CH3)2(EtCp)*": "Al to 2 Al; C to 1 Al (×4)", "Al(CH3CH(CH2)CH3)(EtCp)*": "Al to 4 Al; C to 1 Al (×3)", "CH3CH(CH2)CH3*": "C to 1 Al"}, "along_the_path": {"before": {"eV_against_the_top_on_the_structures_mesh": -0.35, "parting_Al1–C15_Å": 2.02, "bonded": "Al to 3 Al; C to 1 Al (×4)"}, "top": {"eV_against_the_top_on_the_structures_mesh": 0.0, "parting_Al1–C15_Å": 2.87, "bonded": "Al to 4 Al and 1 Ni; C to 1 Al (×4)"}, "after": {"eV_against_the_top_on_the_structures_mesh": -0.05, "parting_Al1–C15_Å": 3.46, "bonded": "Al to 4 Al and 1 Ni; C to 1 Al (×5)"}}, "at_the_top": {"bonds_to_the_slab_Å": {"Al1–Al(s)": [2.51, 2.65, 2.74, 3.16], "Al1–Ni(s)": [2.63], "C15–Al(s)": [2.1], "C38–Al(s)": [2.06], "C40–Al(s)": [2.25], "C42–Al(s)": [2.1]}, "own_bonds_Å": {"Al1–C2": 2.01, "C2–C5": 1.54, "C5–C7": 1.53, "C5–C11": 1.53, "C15–C18": 1.54, "C18–C20": 1.53, "C18–C24": 1.54, "C28–C32": 1.54, "C32–C35": 1.5, "C35–C36": 1.38, "C36–C38": 1.49, "Al1–C40": 2.31, "C38–C40": 1.58, "C35–C42": 1.48, "C40–C42": 1.57}, "bader_charge_e": -2.04, "bader_charges_e": {"Al1": 1.53, "C2": -0.67, "C5": 0.1, "C7": 0.02, "C11": 0.02, "C15": -0.68, "C18": 0.09, "C20": 0.02, "C24": 0.02, "C28": 0.03, "C32": 0.05, "C35": -0.1, "C36": -0.22, "C38": -0.55, "C40": -0.77, "C42": -0.54}, "work_function_eV": {"clean": 3.88, "with_it": 3.49}, "d_band_centre_of_the_bonded_atoms_when_clean_eV": -2.23, "largest_move_of_a_slab_atom_Å": 0.6, "wavenumbers_cm-1": "95i 40 56 58 59 72 76 88 96 108 113 125 134 144 148 169 173 197 220 227 238 240 255 270 276 286 335 343 355 361 381 397 454 484 514 522 527 563 575 618 651 698 771 777 794 802 809 862 872 891 895 915 924 941 943 950 956 961 967 976 1015 1026 1027 1040 1043 1072 1109 1140 1146 1157 1160 1166 1181 1194 1199 1213 1231 1284 1290 1293 1304 1309 1324 1334 1348 1357 1357 1360 1369 1378 1414 1419 1425 1430 1438 1441 1444 1447 1451 1452 1455 1508 2787 2792 2859 2866 2874 2881 2895 2909 2914 2924 2927 2931 2936 2946 2951 2953 2980 2988 2992 2992 2994 2997 3008 3012 3013 3016 3065", "structure_Å": "Al1 0.00 0.00 1.61; C2 0.33 1.45 2.95; H3 0.09 2.37 2.38; H4 1.43 1.43 3.01; C5 -0.24 1.62 4.37; H6 0.24 2.52 4.79; C7 0.16 0.45 5.28; H8 -0.28 -0.50 4.93; H9 -0.19 0.61 6.31; H10 1.25 0.32 5.30; C11 -1.74 1.87 4.38; H12 -2.11 2.08 5.40; H13 -2.00 2.73 3.75; H14 -2.30 1.01 4.00; C15 -2.22 -1.62 2.43; H16 -3.30 -1.88 2.29; H17 -2.30 -0.58 2.82; C18 -1.67 -2.52 3.55; H19 -0.62 -2.25 3.75; C20 -1.71 -4.00 3.21; H21 -1.08 -4.24 2.33; H22 -2.73 -4.33 2.97; H23 -1.34 -4.62 4.05; C24 -2.47 -2.29 4.85; H25 -3.51 -2.60 4.71; H26 -2.47 -1.23 5.14; H27 -2.05 -2.87 5.69; C28 3.12 -4.78 4.56; H29 2.02 -4.78 4.55; H30 3.46 -3.96 5.21; H31 3.46 -5.73 4.99; C32 3.68 -4.61 3.13; H33 3.33 -5.46 2.52; H34 4.78 -4.66 3.15; C35 3.23 -3.32 2.51; C36 4.00 -2.18 2.37; H37 5.04 -2.12 2.67; C38 3.19 -0.99 1.97; H39 3.36 -0.13 2.64; C40 1.70 -1.51 2.03; H41 1.29 -1.22 3.02; C42 1.84 -3.08 2.08; H43 1.08 -3.57 2.71; Ni(s) -0.60 0.05 -0.95; Al(s) 1.00 -1.53 -0.11; Al(s) -1.78 -1.69 0.39; Al(s) 1.09 1.50 -0.28; Al(s) -2.38 1.34 0.02; Al(s) 3.70 -0.41 0.06; Al(s) 1.76 -3.97 0.19"}}, "notes": ["Whatever has over nine atoms other than H is in a wider cell than the rest. Each energy is taken against its own cell's clean slab.", "No barrier was sought between the gas and its adsorbed state."], "doubts": ["Some of these results are doubtful; see the notes after them."], "notes_on_the_results": {"doubts": ["Al(CH3CH(CH2)CH3)2(EtCp)* has a ring that lies on the slab, and holds its Al by only one carbon, so it's well on the way to splitting.", "Al(CH3CH(CH2)CH3)(EtCp)* has a ring that lies on the slab, and holds its Al by only one carbon, so it's well on the way to splitting."]}, "run_times": ["a search for a fragment's poses with the learned potential PET-MAD (187 atoms): 2,722 s on 16 vCPUs (Intel Xeon).", "a search for a step's saddles with the learned potential PET-MAD (187 atoms): 3,717 s on 16 vCPUs (Intel Xeon).", "rev-vdW-DF2 search for a saddle and its ends in our DFT code, with the learned potential PET-MAD choosing the steps, 2 runs (187 atoms): 909 to 9,126 s each on 16 vCPUs (Intel Xeon).", "rev-vdW-DF2 relaxation of a slab in our DFT code (144 atoms): 128 s on 16 vCPUs (Intel Xeon).", "rev-vdW-DF2 single point on a slab in our DFT code, with a search for lower electronic states, 2 runs (144 atoms): 99 to 707 s each on 16 vCPUs (AMD EPYC, Intel Xeon).", "r²SCAN+rVV10 single point on a slab in our DFT code, with a search for lower electronic states, 2 runs (144 to 187 atoms): 296 to 380 s each on 16 vCPUs (AMD EPYC, Intel Xeon).", "optB88-vdW single point on a slab in our DFT code, with a search for lower electronic states, 2 runs (144 to 187 atoms): 102 to 192 s each on 16 vCPUs (AMD EPYC, Intel Xeon).", "RPBE single point on a slab in our DFT code, with a search for lower electronic states, 2 runs (144 to 187 atoms): 76 to 129 s each on 16 vCPUs (AMD EPYC, Intel Xeon).", "searches for saddles and their ends with a learned potential, and not DFT (187 atoms): 48 s on one shared H100.", "a run of our DFT code that needed more memory (187 atoms): 405 s on 16 vCPUs (AMD EPYC).", "rev-vdW-DF2 single point on a slab in our DFT code, with a search for lower electronic states (187 atoms): 309 s on 32 vCPUs (AMD EPYC).", "rev-vdW-DF2 force constants of an adsorbate by finite differences in our DFT code, 8 runs (187 atoms): 1,192 to 2,710 s each on 16 vCPUs (AMD EPYC, Intel Xeon)."]}